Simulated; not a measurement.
{"formula": "Mg2Pd8Bi", "space_group": "Immm", "property": "Bader charges", "method": {"name": "r²SCAN, with Bader's analysis of the density", "program": "our DFT code", "known_error": "In our tests on over 100 crystals, our DFT code's and VASP's mean charges of an element differed by 0.01 e in the median, and by about 0.3 e at most, in perchlorates, where our DFT code's match a calculation with all the electrons."}, "notes": ["Sites are numbered by element in the order of the structure's list, and are given only where an element's atoms differ by 0.05 e or more.", "A Bader charge is not an oxidation state: in a salt it's usually smaller, and in an alloy it also counts how the atoms share the space.", "Our own script averages the atoms' charges, and gives any maximum of the density on a bond between two like atoms of a non-metal or metalloid to those atoms.", "Electrons between the atoms, as in an electride, count as an atom's unless the density has a maximum there.", "The values leave out spin–orbit coupling."], "values": {"mean_charges_e": {"Mg": 1.6, "Pd": -0.48, "Bi": 0.68}, "charges_of_unlike_sites_e": {"Pd1": -0.39, "Pd2": -0.39, "Pd3": -0.58}, "mean_basin_volumes_Å3": {"Mg": 5.5, "Pd": 19.3, "Bi": 18.2}}, "structure": {"cell": {"a": 4.527, "b": 5.926, "c": 13.671}, "sites": [["Mg", "4i", 0, 0, 0.1852], ["Pd", "4g", 0, 0.2289, 0], ["Pd", "4j", 0.5, 0, 0.3262], ["Pd", "8l", 0, 0.2674, 0.346], ["Bi", "2c", 0.5, 0.5, 0]], "relaxed_in": "r²SCAN", "starting_structure": "a calculated one from the Alexandria database"}, "ground_state": {"method": "r²SCAN", "program": "our DFT code", "energy_above_hull_meV_per_atom": 85, "magnetic_order": "none"}, "notes_on_the_results": {"notes": ["The remaining notes are on the crystal's structure and ground state.", "Another structure of this formula, one from Alexandria in space group C2/m, lies 59 meV per atom below the crystal."]}, "run_times": {"this_property": ["Our DFT code, r²SCAN single point with Bader charges (11 atoms, 480 k-points): 46 s on 4 vCPUs (Intel Xeon)."]}}